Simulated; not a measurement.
{"formula": "Fe5Al4", "space_group": "I4/mmm", "property": "electric field gradients and quadrupole couplings", "method": {"name": "r²SCAN", "program": "dft", "known_error": "In our tests on 74 crystals, none a known magnet or with a U, 83 quadrupole couplings lay typically 10% from the measured ones, but small ones can be far off, and in four salts with nearly degenerate d orbitals Fe's Mössbauer splittings were mostly 1.6 to 3 times too large."}, "notes": ["The gradients are for atoms at rest. Vzz is the tensor's principal value of largest size. A coupling is the size of eQVzz/h, for the isotope's tabulated quadrupole moment Q (Stone, IAEA, INDC(NDS)-0833, 2021). A site's number counts its element's sites in the structure's order.", "The gradients are those of the magnetic state, whose order, uneven filling of the orbitals or slight distortion can give a site a gradient or an asymmetry that the structure's symmetry forbids. Where it makes a site's atoms differ, the largest is given. An NQR line leaves out the hyperfine field of that order, which would split it.", "The remaining notes are on the crystal's structure and ground state.", "r²SCAN puts the magnetic metals Cr, Fe and Co too low in energy beside many of their compounds, so one that has been made can seem unstable, most of all where that element is among its competing phases.", "r²SCAN can give a metal moments that are too large, or that the real one lacks, and can choose the wrong order."], "caution": "Some of these results are doubtful; see the notes after them.", "structure": {"cell": {"a": 8.308, "c": 3.371}, "sites": [["Fe", "2a", 0, 0, 0], ["Fe", "8h", 0.3307, 0.3307, 0], ["Al", "8i", 0.3163, 0, 0]], "relaxed_in": "r²SCAN", "starting_structure": "a calculated one from the Alexandria database"}, "values": {"sites": {"Fe1": {"Vzz_1e21_V_per_m2": -1.6, "asymmetry": 0.0}, "Fe2": {"Vzz_1e21_V_per_m2": -3.32, "asymmetry": 0.97}, "Al": {"Vzz_1e21_V_per_m2": -1.06, "asymmetry": 0.09, "Vzz_axis": "at right angles to c (towards a neighbouring Fe)", "isotope": "27Al", "quadrupole_coupling_size_MHz": 3.75, "highest_NQR_line_MHz": 1.12}}}, "ground_state": {"method": "r²SCAN", "program": "dft", "energy_above_hull_meV_per_atom": 71, "magnetic_order": "ferromagnetic"}, "notes_on_the_results": {"notes": ["Among the atoms of Al, Vzz lies along 2 different directions.", "By Löwdin's projections, Al's p orbital along the axis of Vzz holds 0.90 electrons, and the two across it 0.80 each on average. These counts move charge from anions to cations, so they compare only between sites with like neighbours, and to about 0.03 electron. In our tests an imbalance of under 0.2 electron followed the gradient poorly.", "At Fe1 and Fe2, a coarser mesh of k-points may change the gradient by up to a quarter, or by 0.04 × 10²¹ V/m² where it is small.", "Where the asymmetry is near 1, Vzz's sign and axis say little."]}, "run_times": {"this_property": ["r²SCAN single point with electric field gradients, 2 runs (9 atoms, spin-polarised): 23 s (1,536 k-points) and 50 s (3,993 k-points) on 16 vCPUs (AMD EPYC).", "r²SCAN single point (9 atoms, 1,029 k-points, spin-polarised): 19 s on 16 vCPUs (AMD EPYC).", "Together these used 25 vCPU-minutes."]}}